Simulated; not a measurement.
{"formula": "Ba2Nd2Co4O11", "space_group": "Pmmm", "property": "relaxed structure and formation energy", "method": {"name": "r²SCAN", "program": "our DFT code", "known_error": "On compounds of trivalent lanthanides with 4f in the core in our tests, it missed measured volumes by 1.5% and five formation enthalpies by 0.1 eV per atom on average. Its competing phases and elements may have used any of our builds. Put on one zero, their energies agreed within 0.13 meV per atom in nine of ten, but about one magnetic run in fifty ended in another state."}, "notes": ["A learned potential took the relaxation's first steps, and DFT finished it. No distortion of lower symmetry was looked for, except any that an order of spins or orbitals brings, so the crystal may be unstable against one.", "The hull is built from a list of measured and predicted phases of these elements, in the same method. Most of those were relaxed by a learned potential and then loosely by DFT, which in a few left the potential's cell as it was.", "A label such as Co1 counts that element's sites, in the structure's order.", "Nd is calculated as trivalent, with its 4f electrons held in the core, so their moment and levels are left out. Its PAW file is pslibrary's, regenerated with an added f projector that was set by agreement with VASP.", "Holding 4f in the core leaves false steps in formation energy from one lanthanide to the next. In our tests against measurement, and relative to La₂O₃, the sesquioxides in plain r²SCAN are bound too weakly by 0.4 eV for each Pr, 0.25 for Nd and 0.1 for Sm, and too strongly by up to 0.1 for Tb to Er and 0.2 for Tm. Gd's and Lu's, with 4f in the valence, are 0.15 and 0.2 too weak on that scale. The steps are smaller in alloys. The energy above the hull mostly cancels these steps. A frozen 4f shell overstates the lanthanides' contraction. In our r²SCAN tests against measured cells, insulators' volumes were typically 2% too large with Pr or Nd and 1 to 2% too small with Dy to Tm, against 0.5% too large with Y, La or Lu.", "Its gap is called direct or indirect in the zone of the magnetic cell, which is twice as large as the crystal's primitive cell and folds its bands.", "r²SCAN can choose the wrong magnetic order, or give one to a crystal that really has none."], "caution": "Some of these results are doubtful; see the notes after them.", "values": {"formation_energy_eV_per_atom": -2.278, "energy_above_hull_meV_per_atom": 26, "band_gap_eV": 0.26, "gap_is_direct": false, "least_direct_gap_eV": 0.43, "density_g_per_cm3": 6.85, "volume_Å3_per_atom": 12.45, "magnetic_order_without_4f_moments": "antiferromagnetic", "kind_of_order_is_decided_in_this_method": true, "net_moment_without_4f_moments_μB_per_formula_unit": 0.0, "dimensions_of_bonding": 3, "is_polar": false, "nearest_neighbours_Å": {"Co–O": 1.84, "Nd–O": 2.53, "Ba–O": 2.77}, "neighbours": {"Ba": "12 O at 2.77 to 3.01 Å [BaO₁₂ cuboctahedron]", "Nd": "10 O at 2.53 to 2.71 Å", "Co1": "6 O at 1.89 to 2.09 Å [CoO₆ octahedron, uneven bonds, angles 81 to 99°]", "Co2": "5 O (2 at 1.84, 1 at 1.92 and 2 at 2.04 Å) [CoO₅ square pyramid]", "O1 and O2": "2 Co at 1.90 to 1.92 Å (180° apart) and 4 Ba at 2.77 to 2.82 Å", "O3": "2 Co at 1.89 Å (180° apart) and 4 Nd at 2.71 Å", "O4 and O5": "2 Co at 2.02 to 2.04 Å (160 to 173° apart), 2 Nd at 2.53 to 2.55 Å and 2 Ba at 2.83 to 2.97 Å", "O6": "2 Co at 1.84 and 2.09 Å (161° apart), 2 Nd at 2.56 Å and 2 Ba at 3.01 Å"}, "shortest_distances_of_other_pairs_Å": {"Nd–Co": 3.3, "Ba–Co": 3.37, "Nd–Nd": 3.63, "Co–Co": 3.74, "Ba–Nd": 3.79, "Ba–Ba": 3.8}, "lowest_mixture_of_other_formulas": [{"formula": "BaCo2O4", "space_group": "Pmmn", "share_of_atoms": 0.737, "formation_energy_eV_per_atom": -1.836, "structure_is_by_analogy": true}, {"formula": "Nd2O3", "space_group": "Ia-3", "share_of_atoms": 0.263, "formation_energy_eV_per_atom": -3.616, "structure_is_from": "the Materials Project"}], "energy_above_that_mixture_meV_per_atom": 26}, "measured": ["Measured at an unlisted temperature: a = 3.893 Å, b = 7.570 Å and c = 7.842 Å (Burley et al., Journal of Solid State Chemistry 170, 339, 2003; COD 1531221). The relaxed volume is 2.3% larger. In the measured cell, the relaxed fractional coordinates put every atom within 0.08 Å of its measured place.", "Measured: volume 12.16 Å³/atom (diffraction)."], "structure": {"cell": {"a": 4.023, "b": 7.581, "c": 7.753}, "sites": [["Ba", "2q", 0, 0, 0.2547], ["Nd", "2r", 0, 0.5, 0.2344], ["Co", "2o", 0.5, 0.2507, 0], ["Co", "2p", 0.5, 0.2533, 0.5], ["O", "1b", 0.5, 0, 0], ["O", "1d", 0.5, 0, 0.5], ["O", "1f", 0.5, 0.5, 0], ["O", "2m", 0, 0.2676, 0], ["O", "2n", 0, 0.3008, 0.5], ["O", "4v", 0.5, 0.2945, 0.2664]], "relaxed_in": "r²SCAN", "before_relaxation": {"source": "a measured one from the Crystallography Open Database", "space_group": "Pmmm", "cell": {"a": 3.893, "b": 7.57, "c": 7.842}, "sites": [["Ba", "2q", 0, 0, 0.2501], ["Nd", "2r", 0, 0.5, 0.229], ["Co", "2o", 0.5, 0.2466, 0], ["Co", "2p", 0.5, 0.2548, 0.5], ["O", "1b", 0.5, 0, 0], ["O", "1d", 0.5, 0, 0.5], ["O", "1f", 0.5, 0.5, 0], ["O", "2m", 0, 0.2671, 0], ["O", "2n", 0, 0.3067, 0.5], ["O", "4v", 0.5, 0.2876, 0.2588]]}}, "notes_on_the_results": {"notes": ["Through its 12 O, Ba shares faces with 4 Ba, 2 Nd and 8 Co, and corners with 4 Ba and 8 Nd. Through its 10 O, Nd shares faces with 2 Ba, 3 Nd and 4 Co, edges with 1 Nd and 4 Co, and corners with 8 Ba and 2 Nd. Through its 6 O, Co1 shares faces with 4 Ba and 4 Nd, and corners with 6 Co (Co–O–Co 161 to 180°). Through its 5 O, Co2 shares faces with 4 Ba, edges with 4 Nd, and corners with 5 Co (Co–O–Co 160 to 180°).", "The formation energy is relative to bcc Ba, double hcp Nd, ferromagnetic fcc Co (lower in r²SCAN than its usual form) and O₂ molecules.", "Another structure of this formula, one from the Materials Project in space group I4/mmm, lies 4 meV per atom below the crystal, which counts as a tie, and has nearly the same volume.", "Without a U, the gap in r²SCAN of a compound with moments on an open d shell can be several times too narrow."]}, "run_times": {"relaxation_and_ground_state": ["The learned potential PET-OMat, first guess at the structure, which DFT may not use (19 atoms): 7 s on 4 vCPUs (Intel Xeon).", "Our DFT code, r²SCAN single point, 3 runs (19 atoms): from 16 s (108 k-points, light settings) to 48 s (54 k-points, spin-polarised) on 4 vCPUs, summing to 89 s.", "Our DFT code, r²SCAN single point, 40 runs (spin-polarised): from 11 s (19 atoms, 108 k-points, light settings) to 1.7 min (38 atoms, 72 k-points, light settings) on 16 vCPUs, summing to 26 min.", "Our DFT code, r²SCAN relaxation, 7 runs (spin-polarised): from 24 s (19 atoms, 160 k-points, 6 steps) to 2.3 min (38 atoms, 96 k-points, 13 steps) on 16 vCPUs (AMD EPYC), summing to 8.1 min.", "Our DFT code, r²SCAN single point with band energies, 3 runs (38 atoms, 96 k-points, spin-polarised): from 50 s (bands at 29 k-points) to 82 s (bands at 85 k-points) on 16 vCPUs (AMD EPYC), summing to 3.1 min.", "Together these used 9.9 vCPU-hours."]}}